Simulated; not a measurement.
{"formula": "Cu2MgMnS4", "space_group": "I-42m", "property": "band gap", "method": {"name": "HSE06, without phonons or spin–orbit coupling", "program": "dft", "known_error": "In our tests HSE06 and r²SCAN disagreed on which magnets are half-metals, as on Co₂MnSi and Co₂FeSi, and we have no test of one spin's gap against measurement."}, "notes": ["HSE06 exaggerates a metal's splitting of the spins, and can make a half-metal of one that really has no such gap, or no moments.", "The calculation keeps the crystal's symmetry, so it could miss a gap that needs orbitals or charges to order, or atoms to pair.", "The remaining notes are on the crystal's structure and ground state.", "Without a U, r²SCAN can turn an insulating sulfide or selenide with moments into a metal, as r²SCAN did GaV₄S₈ in our tests, though most such metals had no gap in HSE06 either.", "r²SCAN can give a metal moments that are too large, or that the real one lacks, and can choose the wrong order."], "caution": "The crystal's structure or ground state is in some doubt; see the notes after the results.", "values": {"band_gap_eV": 0.0, "gap_of_one_spin_eV": 3.86}, "structure": {"cell": {"a": 5.401, "c": 10.584}, "sites": [["Cu", "4d", 0, 0.5, 0.25], ["Mg", "2a", 0, 0, 0], ["Mn", "2b", 0, 0, 0.5], ["S", "8i", 0.2377, 0.2377, 0.3672]], "relaxed_in": "r²SCAN", "starting_structure": "a calculated one from the Alexandria database"}, "ground_state": {"method": "r²SCAN", "program": "dft", "energy_above_hull_meV_per_atom": 58, "band_gap_eV": 0.0, "magnetic_order": "ferrimagnetic"}, "notes_on_the_results": {"notes": ["It is a half-metal in HSE06: the minority spin has a gap of 3.86 eV, with the Fermi level about 0.7 eV above the gap's lower edge.", "In r²SCAN it is a half-metal too.", "The remaining notes are on the crystal's structure and ground state.", "The Mn ions lie on a symmetry axis and, by a rough count from the net moment, may have their d level partly filled. Uniform strains that split it led to no clearly lower state, but no run started from a Jahn–Teller distortion that alternates from ion to ion. So r²SCAN could have missed a gap that needs such a distortion, or an order of the orbitals or charges."]}, "run_times": {"this_property": ["HSE06 single point with band energies, 2 runs (8 atoms, 5×5×5 k-mesh, bands at 10 k-points, spin-polarised): 57 to 64 s each on 16 vCPUs (AMD EPYC).", "PBEsol+U single point, 2 runs (8 atoms, 16 k-points, spin-polarised): 5 to 6 s each on 4 vCPUs (AMD EPYC).", "PBEsol+U search for the lowest filling of the orbitals (8 atoms, 16 k-points, spin-polarised, light settings): 4 s on 4 vCPUs (AMD EPYC).", "Together these used 33 vCPU-minutes."]}}